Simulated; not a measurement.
{"formula": "PrSn3", "space_group": "Pm-3m", "property": "electric field gradients and quadrupole couplings", "method": {"name": "r²SCAN", "program": "our DFT code", "known_error": "In our tests on 74 crystals, 83 quadrupole couplings of various elements lay typically 10% from the measured ones, and within 25% four times in five, though small ones can be far off."}, "notes": ["The gradients are for atoms at rest. Vzz is the tensor's principal value of largest size.", "Spin–orbit coupling is left out, which can move the gradients at and beside Sn. In our tests it moved some heavy elements' by next to nothing, and Bi's in Bi₂Se₃ by over half.", "In our tests on five metals of lanthanides with 4f in the core, each relaxed in both codes, our DFT code's and VASP's gradients at atoms other than the lanthanide and Pt differed by up to a quarter, and small ones and their asymmetries by more.", "The remaining notes are on the crystal's structure and ground state.", "Pr is calculated as trivalent, with its 4f electrons held in the core, so their moment and levels are left out. Its PAW file is pslibrary's, regenerated with an added f projector that was set by agreement with VASP.", "r²SCAN puts grey tin, the reference for Sn, about 0.1 eV per atom too far below white tin, the metal (against the real difference in Mehl et al., arXiv:2010.07168). So a metal's formation energy can be about 0.1 eV too high for each Sn atom, as our fit to measured intermetallics also finds, with a wide scatter. That changes its energy above the hull only where elemental Sn is a competing phase.", "The ground state's values with spin–orbit coupling are our DFT code's without it, plus the changes that VASP finds in r²SCAN, since our DFT code can't add it with our PAW files that hold 4f electrons in the core."], "values": {"sites": {"Pr": {"Vzz_1e21_V_per_m2": 0.0}, "Sn": {"Vzz_1e21_V_per_m2": 16.1, "asymmetry": 0.0, "Vzz_axis": "along ⟨100⟩"}}}, "structure": {"cell": {"a": 4.78}, "sites": [["Pr", "1a", 0, 0, 0], ["Sn", "3c", 0, 0.5, 0.5]], "relaxed_in": "r²SCAN", "starting_structure": "a measured one from the Crystallography Open Database"}, "ground_state": {"method": "r²SCAN", "program": "our DFT code", "energy_above_hull_meV_per_atom": 42, "magnetic_order_without_4f_moments": "none"}, "notes_on_the_results": {"notes": ["Among the atoms of Sn, Vzz lies along 3 different directions.", "By Löwdin's projections, Sn's p orbital along the axis of Vzz holds 0.72 electrons, and the two across it 0.90 each on average. These counts move charge from anions to cations, so they compare only between sites with like neighbours, and to about 0.03 electron. In our tests an imbalance of under 0.2 electron followed the gradient poorly."]}, "run_times": {"this_property": ["Our DFT code, r²SCAN single point with electric field gradients, 2 runs (4 atoms): 10 s (3,456 k-points) and 22 s (9,826 k-points) on 4 vCPUs (AMD EPYC).", "Our DFT code, r²SCAN single point (4 atoms, 2,048 k-points): 9 s on 4 vCPUs (AMD EPYC).", "Together these used 2.7 vCPU-minutes."]}}